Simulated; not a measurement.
{"formula": "Mg2HgTe3", "space_group": "Cc", "property": "dielectric response", "method": {"name": "r²SCAN perturbation theory for the field, and r²SCAN+rVV10 finite displacements for the vibrations, at 0 K", "program": "dft", "known_error": "In our tests against measurements, in r²SCAN, electronic permittivities of main-group and closed-shell compounds were typically 4% too high (65 crystals), and static ones under 20 were 4% off (85, mostly measured at room temperature)."}, "notes": ["The indices and the reflectance, at normal incidence, hold well below the gap and above the vibrations, and the polarisability is by Clausius and Mossotti's relation. A single permittivity is a mean over directions, and the single index and the reflectance follow from the mean electronic permittivity. The principal indices are listed lowest first, and the birefringence is their spread.", "Tensors have x along a and y in the plane of a and b, and a Born tensor is that of the atom at its site's listed position, with a row for each direction of the field. An element's sites are numbered in the structure's order.", "The listed frequencies are harmonic, at Γ and transverse, with each degenerate set given once. Stability away from Γ wasn't calculated.", "The static permittivity is for a cell that keeps its shape, so it leaves out any part from a piezoelectric strain.", "The values leave out spin–orbit coupling.", "The remaining notes are on the crystal's structure and ground state.", "The gap in r²SCAN+rVV10 is typically 20 to 30% too narrow, by our tests.", "With spin–orbit coupling a gap in r²SCAN+rVV10 is usually too narrow, so it needn't be nearer the real one than the gap without."], "values": {"static_permittivity": 10.6, "electronic_permittivity": 6.59, "ionic_permittivity": 3.97, "refractive_index": 2.57, "principal_refractive_indices": [2.551, 2.558, 2.593], "birefringence": 0.043, "reflectance_below_the_gap": 0.193, "electronic_polarisability_Å3_per_formula_unit": 31.5, "static_permittivity_tensor": [[10.4, 0, -0.3], [0, 10.3, 0], [-0.3, 0, 10.9]], "electronic_permittivity_tensor": [[6.54, 0, -0.02], [0, 6.51, 0], [-0.02, 0, 6.72]], "born_charges_e": [{"site": "Mg1", "mean": 1.94, "tensor": [[1.92, 0.3, 0.16], [-0.32, 1.99, 0], [0.19, 0.03, 1.9]]}, {"site": "Mg2", "mean": 1.94, "tensor": [[1.98, 0.24, -0.1], [-0.37, 1.94, -0.27], [-0.11, 0.29, 1.9]]}, {"site": "Hg", "mean": 2.56, "tensor": [[2.53, -0.04, -0.06], [-0.03, 2.48, -0.2], [-0.07, 0.24, 2.66]]}, {"site": "Te1", "mean": -2.2, "tensor": [[-2.15, 0, -0.02], [0, -2.12, 0.02], [0.01, 0.05, -2.32]]}, {"site": "Te2", "mean": -2.12, "tensor": [[-2.1, 0.07, 0.08], [0.02, -2.18, -0.1], [0.11, -0.01, -2.07]]}, {"site": "Te3", "mean": -2.12, "tensor": [[-2.17, 0.05, -0.07], [0.01, -2.12, -0.04], [-0.14, -0.03, -2.07]]}], "infrared_active_frequencies_cm-1": [24, 25, 34, 34, 41, 48, 53, 57, 64, 66, 106, 106, 111, 113, 116, 120, 121, 125, 125, 128, 132, 239, 241, 241, 243, 243, 246, 247, 248, 250, 255, 257, 268], "permittivity_that_each_adds": [0.0, 0.08, 0.06, 0.51, 0.29, 0.26, 0.11, 0.02, 0.09, 0.01, 0.03, 0.19, 0.0, 0.07, 0.04, 0.14, 0.18, 0.14, 0.02, 0.17, 0.02, 0.01, 0.03, 0.0, 0.02, 0.09, 0.23, 0.35, 0.31, 0.29, 0.09, 0.09, 0.02], "other_optical_frequencies_cm-1": [], "highest_polar_longitudinal_frequency_cm-1": 280}, "structure": {"cell": {"a": 7.917, "b": 13.709, "c": 7.936, "beta": 109.59}, "sites": [["Mg", "4a", 0, 0.0827, 0], ["Mg", "4a", 0.0044, 0.2496, 0.5006], ["Hg", "4a", 0.0025, 0.4159, 0.9991], ["Te", "4a", 0.3739, 0.0854, 0.1207], ["Te", "4a", 0.3771, 0.253, 0.6286], ["Te", "4a", 0.3832, 0.4161, 0.128]], "relaxed_in": "r²SCAN+rVV10", "starting_structure": "a calculated one from the Alexandria database"}, "ground_state": {"method": "r²SCAN+rVV10", "program": "dft", "energy_above_hull_meV_per_atom": 12, "magnetic_order": "none"}, "notes_on_the_results": {"notes": ["Of the 3.97 that the ions add to the mean permittivity, 0.51 comes from the vibration at 34 cm⁻¹ (kinetic energy 52% Te and 39% Hg) and 0.35 from that at 247 cm⁻¹ (86% Mg and 14% Te). The polar vibrations' mean frequency, weighted by what each adds and taken over inverse squares, is 64 cm⁻¹. That leaves out those under 34 cm⁻¹, which together add only 0.09.", "The lowest optical vibration's kinetic energy is 63% Hg and 34% Te, and the highest one's 97% Mg."]}, "run_times": {"this_property": ["r²SCAN+rVV10 finite-difference Γ-point phonons with their ground state (12 atoms, 36 k-points): 3.0 min on 16 vCPUs (AMD EPYC).", "r²SCAN DFPT permittivity and Born charges with their ground state (12 atoms, 36 k-points, 6×6×6 k-mesh for the density and further k-points of its own for the field's response): 8 s on one H100 GPU.", "Together these used 47 vCPU-minutes and 8 s of an H100."]}}